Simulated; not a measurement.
{"material": "amorphous Hf₁O₁.₇₁N₀.₁₉ on GaN", "family": "amorphous insulators on GaN and silicon carbide", "design": {"channel": "GaN", "host": "Hf", "guest": null, "share": 0.2, "nitrogen": 0.1}, "what": "one periodic stack of amorphous Hf₁O₁.₇₁N₀.₁₉ and GaN(0001), with two interfaces", "formula": "Ga120Hf37H18N128O71", "method": "Quenched from the melt with the learned potential PET-MAD, and partly relaxed in r²SCAN with the channel's inner planes held. The barriers use this stack's line-up, HSE06 edges for the channel, and dielectric-dependent PBE0 edges for the vibrating glass. The channel is two mirrored halves, whose backs are capped with hydrogen and face each other across a gap.", "check_against_measurements": {"summary": "Barriers for holes were compared with 18 photoemission values from three groups, mostly of simple oxides on GaN. A change of insulator within one group's values was 0.63 eV off, against 1.03 eV for predicting no change, but among the metal oxides alone it was hardly better than predicting no change. Barriers for electrons failed the same check (1.6 eV off, no better than no change), and oxynitrides, the interface's own dipole and the other properties are unchecked.", "properties": {"barrier for holes": {"bar": "missed, with an error in a change of 0.63 eV, where 0.5 was allowed and predicting no change gives 1.03", "least_change_taken_as_resolved": "0.65 eV"}}, "failed": {"barrier for electrons": "an error in a change of 1.63 eV, against a bar of 0.50 and 1.60 for predicting no change"}}, "known_limit": "Against 12 measured cases on GaN and SiC, ten of this method's conduction edges were within about 0.8 eV, as often high as low. MgO's was about 3 eV too low, and that of an oxide of Al and Ti 1.5 eV too high. So a change in the barrier for electrons between insulators was no better than predicting none.", "caveats": ["By our own rule, a cell is partly crystallised if its cations' strongest Bragg peak is over half a perfect crystal's. Glassy ones have 0.15 to 0.4 of it, and some lie between.", "The hybrid's gaps of these glasses can miss those of real films by about 2 eV either way. Silica's is 9.9 eV against a measured 8.9 (Afanas'ev and Stesmans, 2000), and MgO's barriers on GaN are 2.3 eV for holes and 0.1 for electrons, against a measured 1.2 and 2.8 (Supardan and colleagues, 2019)."], "against_photoemission": "This very pair wasn't compared. In the check's HfO₂ on GaN, the barrier for holes is 0.31 eV above the median of 2 series of measurements (whose values span 1.3 eV). Nitrogen moves the valence edge, and this design may miss by another amount.", "quench_ps": 13.8, "partly_crystallised": false, "strongest_bragg_peak_of_the_cations": 0.375, "barriers_ev": {"electrons": 1.633, "holes": 0.509}, "r2scan_gap_at_one_k_point_ev": 2.177, "largest_force_left_ev_angstrom": 0.079, "structure_from_learned_potential": {"lattice_angstrom": [[9.567, 5.524, 0.0], [-9.567, 5.524, 0.0], [0.0, 0.0, 44.4]], "sites_fractional": [["Ga", 0.9939, 0.4994, 0.632], ["Ga", 0.1629, 0.833, 0.6324], ["Ga", 0.9948, 0.9939, 0.6316], ["Ga", 0.1588, 0.3253, 0.6306], ["Ga", 0.3286, 0.6649, 0.6306], ["Ga", 0.3276, 0.163, 0.6329], ["Ga", 0.4891, 0.4962, 0.6315], ["Ga", 0.6627, 0.8317, 0.631], ["Ga", 0.4941, 0.9994, 0.6307], ["Ga", 0.6615, 0.3327, 0.6307], ["Ga", 0.8274, 0.664, 0.6323], ["Ga", 0.8288, 0.1636, 0.6312], ["N", 0.1619, 0.6645, 0.6178], ["N", 0.3276, 0.9971, 0.617], ["N", 0.1604, 0.1608, 0.6168], ["N", 0.325, 0.4961, 0.6171], ["N", 0.4964, 0.8322, 0.6172], ["N", 0.494, 0.3316, 0.6176], ["N", 0.66, 0.6628, 0.618], ["N", 0.8298, 0.9978, 0.6173], ["N", 0.6619, 0.1657, 0.6172], ["N", 0.8284, 0.4996, 0.617], ["N", 0.9937, 0.8279, 0.6173], ["N", 0.9957, 0.3333, 0.6176], ["Ga", 0.1658, 0.6665, 0.5736], ["Ga", 0.3323, 0.9997, 0.5734], ["Ga", 0.1661, 0.1656, 0.5733], ["Ga", 0.3324, 0.4994, 0.5731], ["Ga", 0.4998, 0.8334, 0.5732], ["Ga", 0.4989, 0.3328, 0.5736], ["Ga", 0.6662, 0.666, 0.5736], ["Ga", 0.8334, 0.9999, 0.5734], ["Ga", 0.6661, 0.1666, 0.5733], ["Ga", 0.833, 0.5003, 0.5733], ["Ga", 0.9994, 0.8326, 0.5735], ["Ga", 0.9997, 0.3338, 0.5735], ["N", 0.0, 0.5, 0.559], ["N", 0.1667, 0.8333, 0.559], ["N", 0.0, 0.0, 0.559], ["N", 0.1667, 0.3333, 0.559], ["N", 0.3333, 0.6667, 0.559], ["N", 0.3333, 0.1667, 0.559], ["N", 0.5, 0.5, 0.559], ["N", 0.6667, 0.8333, 0.559], ["N", 0.5, 0.0, 0.559], ["N", 0.6667, 0.3333, 0.559], ["N", 0.8333, 0.6667, 0.559], ["N", 0.8333, 0.1667, 0.559], ["Ga", 0.0, 0.5, 0.5149], ["Ga", 0.1667, 0.8333, 0.5149], ["Ga", 0.0, 0.0, 0.5149], ["Ga", 0.1667, 0.3333, 0.5149], ["Ga", 0.3333, 0.6667, 0.5149], ["Ga", 0.3333, 0.1667, 0.5149], ["Ga", 0.5, 0.5, 0.5149], ["Ga", 0.6667, 0.8333, 0.5149], ["Ga", 0.5, 0.0, 0.5149], ["Ga", 0.6667, 0.3333, 0.5149], ["Ga", 0.8333, 0.6667, 0.5149], ["Ga", 0.8333, 0.1667, 0.5149], ["N", 0.1667, 0.6667, 0.5005], ["N", 0.3333, 1.0, 0.5005], ["N", 0.1667, 0.1667, 0.5005], ["N", 0.3333, 0.5, 0.5005], ["N", 0.5, 0.8333, 0.5005], ["N", 0.5, 0.3333, 0.5005], ["N", 0.6667, 0.6667, 0.5005], ["N", 0.8333, 1.0, 0.5005], ["N", 0.6667, 0.1667, 0.5005], ["N", 0.8333, 0.5, 0.5005], ["N", 0.0, 0.8333, 0.5005], ["N", 1.0, 0.3333, 0.5005], ["Ga", 0.1667, 0.6667, 0.4564], ["Ga", 0.3333, 1.0, 0.4564], ["Ga", 0.1667, 0.1667, 0.4564], ["Ga", 0.3333, 0.5, 0.4564], ["Ga", 0.5, 0.8333, 0.4564], ["Ga", 0.5, 0.3333, 0.4564], ["Ga", 0.6667, 0.6667, 0.4564], ["Ga", 0.8333, 1.0, 0.4564], ["Ga", 0.6667, 0.1667, 0.4564], ["Ga", 0.8333, 0.5, 0.4564], ["Ga", 0.0, 0.8333, 0.4564], ["Ga", 1.0, 0.3333, 0.4564], ["N", 0.0, 0.5, 0.442], ["N", 0.1667, 0.8333, 0.442], ["N", 0.0, 0.0, 0.442], ["N", 0.1667, 0.3333, 0.442], ["N", 0.3333, 0.6667, 0.442], ["N", 0.3333, 0.1667, 0.442], ["N", 0.5, 0.5, 0.442], ["N", 0.6667, 0.8333, 0.442], ["N", 0.5, 0.0, 0.442], ["N", 0.6667, 0.3333, 0.442], ["N", 0.8333, 0.6667, 0.442], ["N", 0.8333, 0.1667, 0.442], ["Ga", 0.0, 0.5, 0.398], ["Ga", 0.1667, 0.8333, 0.398], ["Ga", 0.0, 0.0, 0.398], ["Ga", 0.1667, 0.3333, 0.398], ["Ga", 0.3333, 0.6667, 0.398], ["Ga", 0.3333, 0.1667, 0.398], ["Ga", 0.5, 0.5, 0.398], ["Ga", 0.6667, 0.8333, 0.398], ["Ga", 0.5, 0.0, 0.398], ["Ga", 0.6667, 0.3333, 0.398], ["Ga", 0.8333, 0.6667, 0.398], ["Ga", 0.8333, 0.1667, 0.398], ["N", 0.1667, 0.6667, 0.3835], ["N", 0.3333, 1.0, 0.3835], ["N", 0.1667, 0.1667, 0.3835], ["N", 0.3333, 0.5, 0.3835], ["N", 0.5, 0.8333, 0.3835], ["N", 0.5, 0.3333, 0.3835], ["N", 0.6667, 0.6667, 0.3835], ["N", 0.8333, 1.0, 0.3835], ["N", 0.6667, 0.1667, 0.3835], ["N", 0.8333, 0.5, 0.3835], ["N", 0.0, 0.8333, 0.3835], ["N", 1.0, 0.3333, 0.3835], ["H", 0.3333, 1.0, 0.3606], ["H", 0.1667, 0.1667, 0.3606], ["H", 0.3333, 0.5, 0.3606], ["H", 0.5, 0.8333, 0.3606], ["H", 0.6667, 0.6667, 0.3606], ["H", 0.6667, 0.1667, 0.3606], ["H", 0.8333, 0.5, 0.3606], ["H", 0.0, 0.8333, 0.3606], ["H", 1.0, 0.3333, 0.3606], ["Ga", 0.0118, 0.5034, 0.9987], ["Ga", 0.1756, 0.8399, 0.9981], ["Ga", 0.0028, 0.9998, 0.0038], ["Ga", 0.1702, 0.3325, 0.001], ["Ga", 0.3381, 0.6673, 1.0], ["Ga", 0.3399, 0.1691, 0.0007], ["Ga", 0.5026, 0.5034, 0.0029], ["Ga", 0.67, 0.8412, 0.0027], ["Ga", 0.5052, 0.0045, 0.0004], ["Ga", 0.6716, 0.338, 0.9974], ["Ga", 0.8391, 0.6734, 0.9996], ["Ga", 0.8369, 0.1695, 0.0], ["N", 0.1721, 0.6715, 0.0135], ["N", 0.3395, 0.0036, 0.015], ["N", 0.1724, 0.1672, 0.015], ["N", 0.3347, 0.499, 0.0156], ["N", 0.5007, 0.8358, 0.015], ["N", 0.5074, 0.3375, 0.0145], ["N", 0.6722, 0.6724, 0.0146], ["N", 0.8371, 0.0053, 0.0158], ["N", 0.6721, 0.173, 0.0137], ["N", 0.8407, 0.5047, 0.0118], ["N", 0.0054, 0.8333, 0.015], ["N", 0.0033, 0.3342, 0.0146], ["Ga", 0.1672, 0.6675, 0.0578], ["Ga", 0.3337, 0.9999, 0.0585], ["Ga", 0.1682, 0.1674, 0.059], ["Ga", 0.3331, 0.5, 0.0591], ["Ga", 0.4992, 0.8335, 0.0588], ["Ga", 0.5014, 0.3333, 0.0585], ["Ga", 0.6681, 0.6676, 0.0589], ["Ga", 0.8337, 0.0012, 0.0594], ["Ga", 0.6674, 0.1679, 0.0581], ["Ga", 0.8344, 0.5003, 0.0574], ["Ga", 0.0011, 0.8325, 0.0587], ["Ga", 0.0002, 0.3335, 0.0584], ["N", 0.0, 0.5, 0.0729], ["N", 0.1667, 0.8333, 0.0729], ["N", 0.0, 0.0, 0.0729], ["N", 0.1667, 0.3333, 0.0729], ["N", 0.3333, 0.6667, 0.0729], ["N", 0.3333, 0.1667, 0.0729], ["N", 0.5, 0.5, 0.0729], ["N", 0.6667, 0.8333, 0.0729], ["N", 0.5, 0.0, 0.0729], ["N", 0.6667, 0.3333, 0.0729], ["N", 0.8333, 0.6667, 0.0729], ["N", 0.8333, 0.1667, 0.0729], ["Ga", 0.0, 0.5, 0.117], ["Ga", 0.1667, 0.8333, 0.117], ["Ga", 0.0, 0.0, 0.117], ["Ga", 0.1667, 0.3333, 0.117], ["Ga", 0.3333, 0.6667, 0.117], ["Ga", 0.3333, 0.1667, 0.117], ["Ga", 0.5, 0.5, 0.117], ["Ga", 0.6667, 0.8333, 0.117], ["Ga", 0.5, 0.0, 0.117], ["Ga", 0.6667, 0.3333, 0.117], ["Ga", 0.8333, 0.6667, 0.117], ["Ga", 0.8333, 0.1667, 0.117], ["N", 0.1667, 0.6667, 0.1314], ["N", 0.3333, 1.0, 0.1314], ["N", 0.1667, 0.1667, 0.1314], ["N", 0.3333, 0.5, 0.1314], ["N", 0.5, 0.8333, 0.1314], ["N", 0.5, 0.3333, 0.1314], ["N", 0.6667, 0.6667, 0.1314], ["N", 0.8333, 1.0, 0.1314], ["N", 0.6667, 0.1667, 0.1314], ["N", 0.8333, 0.5, 0.1314], ["N", 0.0, 0.8333, 0.1314], ["N", 1.0, 0.3333, 0.1314], ["Ga", 0.1667, 0.6667, 0.1755], ["Ga", 0.3333, 1.0, 0.1755], ["Ga", 0.1667, 0.1667, 0.1755], ["Ga", 0.3333, 0.5, 0.1755], ["Ga", 0.5, 0.8333, 0.1755], ["Ga", 0.5, 0.3333, 0.1755], ["Ga", 0.6667, 0.6667, 0.1755], ["Ga", 0.8333, 1.0, 0.1755], ["Ga", 0.6667, 0.1667, 0.1755], ["Ga", 0.8333, 0.5, 0.1755], ["Ga", 0.0, 0.8333, 0.1755], ["Ga", 1.0, 0.3333, 0.1755], ["N", 0.0, 0.5, 0.1899], ["N", 0.1667, 0.8333, 0.1899], ["N", 0.0, 0.0, 0.1899], ["N", 0.1667, 0.3333, 0.1899], ["N", 0.3333, 0.6667, 0.1899], ["N", 0.3333, 0.1667, 0.1899], ["N", 0.5, 0.5, 0.1899], ["N", 0.6667, 0.8333, 0.1899], ["N", 0.5, 0.0, 0.1899], ["N", 0.6667, 0.3333, 0.1899], ["N", 0.8333, 0.6667, 0.1899], ["N", 0.8333, 0.1667, 0.1899], ["Ga", 0.0, 0.5, 0.234], ["Ga", 0.1667, 0.8333, 0.234], ["Ga", 0.0, 0.0, 0.234], ["Ga", 0.1667, 0.3333, 0.234], ["Ga", 0.3333, 0.6667, 0.234], ["Ga", 0.3333, 0.1667, 0.234], ["Ga", 0.5, 0.5, 0.234], ["Ga", 0.6667, 0.8333, 0.234], ["Ga", 0.5, 0.0, 0.234], ["Ga", 0.6667, 0.3333, 0.234], ["Ga", 0.8333, 0.6667, 0.234], ["Ga", 0.8333, 0.1667, 0.234], ["N", 0.1667, 0.6667, 0.2484], ["N", 0.3333, 1.0, 0.2484], ["N", 0.1667, 0.1667, 0.2484], ["N", 0.3333, 0.5, 0.2484], ["N", 0.5, 0.8333, 0.2484], ["N", 0.5, 0.3333, 0.2484], ["N", 0.6667, 0.6667, 0.2484], ["N", 0.8333, 1.0, 0.2484], ["N", 0.6667, 0.1667, 0.2484], ["N", 0.8333, 0.5, 0.2484], ["N", 0.0, 0.8333, 0.2484], ["N", 1.0, 0.3333, 0.2484], ["H", 0.3333, 1.0, 0.2714], ["H", 0.1667, 0.1667, 0.2714], ["H", 0.3333, 0.5, 0.2714], ["H", 0.5, 0.8333, 0.2714], ["H", 0.6667, 0.6667, 0.2714], ["H", 0.6667, 0.1667, 0.2714], ["H", 0.8333, 0.5, 0.2714], ["H", 0.0, 0.8333, 0.2714], ["H", 1.0, 0.3333, 0.2714], ["Hf", 0.4176, 0.1019, 0.7063], ["Hf", 0.2602, 0.4771, 0.7002], ["O", 0.0305, 0.4771, 0.9572], ["O", 0.8453, 0.3473, 0.7871], ["Hf", 0.6563, 0.6839, 0.9384], ["O", 0.8278, 0.4758, 0.7309], ["Hf", 0.3655, 0.2979, 0.7605], ["Hf", 0.4898, 0.3481, 0.9308], ["Hf", 0.3389, 0.0714, 0.8136], ["O", 0.5848, 0.8041, 0.8361], ["O", 0.9874, 0.9904, 0.9622], ["O", 0.6483, 0.0788, 0.777], ["O", 0.9853, 0.9744, 0.6734], ["O", 0.6268, 0.1775, 0.7187], ["O", 0.7095, 0.3747, 0.8682], ["N", 0.8417, 0.0335, 0.9041], ["Hf", 0.8173, 0.3139, 0.6963], ["O", 0.4097, 0.9484, 0.8411], ["O", 0.7428, 0.2029, 0.9028], ["O", 0.6218, 0.7884, 0.905], ["O", 0.9119, 0.5461, 0.9092], ["O", 0.6589, 0.834, 0.6733], ["O", 0.4707, 0.491, 0.6739], ["O", 0.9304, 0.774, 0.7279], ["O", 0.6605, 0.8855, 0.7292], ["O", 0.2015, 0.8858, 0.8956], ["Hf", 0.1508, 0.4717, 0.8278], ["O", 0.1278, 0.2927, 0.8514], ["Hf", 0.5467, 0.596, 0.8227], ["O", 0.9189, 0.8033, 0.8918], ["O", 0.6426, 0.5328, 0.9093], ["O", 0.6829, 0.4418, 0.7864], ["O", 0.3762, 0.1838, 0.9593], ["Hf", 0.9135, 0.1977, 0.8713], ["Hf", 0.7726, 0.3923, 0.8245], ["O", 0.5771, 0.1877, 0.8269], ["Hf", 0.0532, 0.1514, 0.8103], ["O", 0.8988, 0.5975, 0.8373], ["Hf", 0.6175, 0.4832, 0.6966], ["O", 0.9403, 0.3654, 0.8434], ["O", 0.8395, 0.7123, 0.9565], ["Hf", 0.8008, 0.5834, 0.8789], ["N", 0.6587, 0.6366, 0.7271], ["Hf", 0.0053, 0.6779, 0.6999], ["O", 0.1129, 0.0622, 0.9123], ["O", 0.702, 0.7112, 0.7875], ["O", 0.0218, 0.3213, 0.9092], ["Hf", 0.3043, 0.7757, 0.7582], ["O", 0.6625, 0.8501, 0.9608], ["O", 0.7149, 0.6837, 0.8531], ["Hf", 0.3671, 0.018, 0.9317], ["Hf", 0.1526, 0.1364, 0.6991], ["Hf", 0.005, 0.4722, 0.7576], ["N", 0.4837, 0.9557, 0.901], ["Hf", 0.8052, 0.066, 0.7506], ["O", 0.0894, 0.3343, 0.7932], ["Hf", 0.8564, 0.3746, 0.9311], ["O", 0.1401, 0.8114, 0.6732], ["O", 0.3979, 0.9148, 0.7256], ["N", 0.1882, 0.8734, 0.9564], ["N", 0.3144, 0.1471, 0.6744], ["O", 0.1819, 0.6652, 0.8436], ["Hf", 0.5762, 0.1528, 0.8745], ["O", 0.6701, 0.3498, 0.6731], ["Hf", 0.2147, 0.4912, 0.932], ["Hf", 0.5744, 0.965, 0.816], ["O", 0.2726, 0.148, 0.8516], ["Hf", 0.0866, 0.7243, 0.8136], ["O", 0.2236, 0.157, 0.7929], ["O", 0.4556, 0.1779, 0.7767], ["O", 0.9639, 0.5002, 0.674], ["O", 0.5185, 0.5146, 0.961], ["O", 0.1659, 0.5962, 0.7882], ["Hf", 0.0883, 0.9796, 0.8697], ["O", 0.3356, 0.6321, 0.96], ["N", 0.4541, 0.1971, 0.9012], ["O", 0.4753, 0.7995, 0.783], ["O", 0.6852, 0.355, 0.9545], ["O", 0.8639, 0.261, 0.7384], ["N", 0.4394, 0.4922, 0.7799], ["O", 0.2563, 0.0898, 0.7309], ["O", 0.8265, 0.177, 0.672], ["Hf", 0.6555, 0.9841, 0.9279], ["O", 0.3408, 0.664, 0.6729], ["Hf", 0.7892, 0.6239, 0.7614], ["O", 0.5185, 0.3256, 0.7281], ["Hf", 0.9991, 0.1443, 0.935], ["O", 0.2623, 0.3264, 0.7259], ["O", 0.5092, 0.4199, 0.8429], ["Hf", 0.5394, 0.6763, 0.7574], ["O", 0.1264, 0.9055, 0.8309], ["O", 0.1585, 0.3104, 0.9593], ["O", 0.2591, 0.6251, 0.8989], ["O", 0.4807, 0.9858, 0.6726], ["O", 0.9628, 0.6371, 0.7786], ["Hf", 0.0259, 0.8625, 0.935], ["Hf", 0.6591, 0.2634, 0.7609], ["O", 0.1593, 0.3091, 0.6725], ["Hf", 0.7477, 0.8734, 0.867], ["O", 0.5184, 0.0155, 0.9585], ["Hf", 0.3351, 0.3483, 0.8655], ["O", 0.8814, 0.0405, 0.7877], ["O", 0.8339, 0.1594, 0.9573], ["O", 0.2648, 0.8872, 0.7883], ["O", 0.3423, 0.3976, 0.9096], ["O", 0.9395, 0.0358, 0.7244], ["O", 0.7173, 0.0642, 0.8507], ["N", 0.9502, 0.0295, 0.8498], ["O", 0.3848, 0.6632, 0.7287], ["Hf", 0.3081, 0.7995, 0.8785], ["O", 0.1243, 0.6744, 0.7338], ["Hf", 0.8175, 0.8455, 0.7034], ["Hf", 0.4931, 0.836, 0.6959], ["O", 0.3483, 0.5234, 0.8419], ["O", 0.0936, 0.4423, 0.7205], ["O", 0.8107, 0.6582, 0.6755]]}, "structure_after_r2scan": {"lattice_angstrom": [[9.567, 5.524, 0.0], [-9.567, 5.524, 0.0], [0.0, 0.0, 44.4]], "sites_fractional": [["Ga", 0.9944, 0.4993, 0.6318], ["Ga", 0.1638, 0.8324, 0.6326], ["Ga", 0.9958, 0.9937, 0.6316], ["Ga", 0.1602, 0.3256, 0.6306], ["Ga", 0.3297, 0.6645, 0.6308], ["Ga", 0.3289, 0.1625, 0.6331], ["Ga", 0.4905, 0.4958, 0.6315], ["Ga", 0.6635, 0.8313, 0.6312], ["Ga", 0.4951, 0.9989, 0.6311], ["Ga", 0.6632, 0.3323, 0.631], ["Ga", 0.8284, 0.6636, 0.6322], ["Ga", 0.8301, 0.1638, 0.6313], ["N", 0.163, 0.6643, 0.6178], ["N", 0.3287, 0.9964, 0.617], ["N", 0.1613, 0.1607, 0.6169], ["N", 0.3264, 0.4961, 0.6171], ["N", 0.4972, 0.8318, 0.6173], ["N", 0.4958, 0.3315, 0.6176], ["N", 0.6611, 0.6629, 0.6179], ["N", 0.8305, 0.9975, 0.6174], ["N", 0.6628, 0.1652, 0.6174], ["N", 0.8292, 0.4992, 0.6169], ["N", 0.995, 0.8277, 0.6173], ["N", 0.9968, 0.3334, 0.6175], ["Ga", 0.166, 0.6666, 0.5738], ["Ga", 0.3324, 0.9996, 0.5736], ["Ga", 0.1662, 0.1656, 0.5735], ["Ga", 0.3326, 0.4995, 0.5732], ["Ga", 0.4999, 0.8335, 0.5734], ["Ga", 0.4992, 0.3328, 0.5737], ["Ga", 0.6663, 0.6661, 0.5737], ["Ga", 0.8335, 0.9999, 0.5735], ["Ga", 0.6661, 0.1666, 0.5735], ["Ga", 0.8329, 0.5003, 0.5733], ["Ga", 0.9995, 0.8325, 0.5736], ["Ga", 0.9998, 0.3338, 0.5736], ["N", 0.0, 0.5, 0.559], ["N", 0.1667, 0.8333, 0.559], ["N", 0.0, 0.0, 0.559], ["N", 0.1667, 0.3333, 0.559], ["N", 0.3333, 0.6667, 0.559], ["N", 0.3333, 0.1667, 0.559], ["N", 0.5, 0.5, 0.559], ["N", 0.6667, 0.8333, 0.559], ["N", 0.5, 0.0, 0.559], ["N", 0.6667, 0.3333, 0.559], ["N", 0.8333, 0.6667, 0.559], ["N", 0.8333, 0.1667, 0.559], ["Ga", 0.0, 0.5, 0.5149], ["Ga", 0.1667, 0.8333, 0.5149], ["Ga", 0.0, 0.0, 0.5149], ["Ga", 0.1667, 0.3333, 0.5149], ["Ga", 0.3333, 0.6667, 0.5149], ["Ga", 0.3333, 0.1667, 0.5149], ["Ga", 0.5, 0.5, 0.5149], ["Ga", 0.6667, 0.8333, 0.5149], ["Ga", 0.5, 0.0, 0.5149], ["Ga", 0.6667, 0.3333, 0.5149], ["Ga", 0.8333, 0.6667, 0.5149], ["Ga", 0.8333, 0.1667, 0.5149], ["N", 0.1667, 0.6667, 0.5005], ["N", 0.3333, 1.0, 0.5005], ["N", 0.1667, 0.1667, 0.5005], ["N", 0.3333, 0.5, 0.5005], ["N", 0.5, 0.8333, 0.5005], ["N", 0.5, 0.3333, 0.5005], ["N", 0.6667, 0.6667, 0.5005], ["N", 0.8333, 1.0, 0.5005], ["N", 0.6667, 0.1667, 0.5005], ["N", 0.8333, 0.5, 0.5005], ["N", 0.0, 0.8333, 0.5005], ["N", 1.0, 0.3333, 0.5005], ["Ga", 0.1667, 0.6667, 0.4564], ["Ga", 0.3333, 1.0, 0.4564], ["Ga", 0.1667, 0.1667, 0.4564], ["Ga", 0.3333, 0.5, 0.4564], ["Ga", 0.5, 0.8333, 0.4564], ["Ga", 0.5, 0.3333, 0.4564], ["Ga", 0.6667, 0.6667, 0.4564], ["Ga", 0.8333, 1.0, 0.4564], ["Ga", 0.6667, 0.1667, 0.4564], ["Ga", 0.8333, 0.5, 0.4564], ["Ga", 0.0, 0.8333, 0.4564], ["Ga", 1.0, 0.3333, 0.4564], ["N", 0.0, 0.5, 0.442], ["N", 0.1667, 0.8333, 0.442], ["N", 0.0, 0.0, 0.442], ["N", 0.1667, 0.3333, 0.442], ["N", 0.3333, 0.6667, 0.442], ["N", 0.3333, 0.1667, 0.442], ["N", 0.5, 0.5, 0.442], ["N", 0.6667, 0.8333, 0.442], ["N", 0.5, 0.0, 0.442], ["N", 0.6667, 0.3333, 0.442], ["N", 0.8333, 0.6667, 0.442], ["N", 0.8333, 0.1667, 0.442], ["Ga", 0.0, 0.5, 0.398], ["Ga", 0.1667, 0.8333, 0.398], ["Ga", 0.0, 0.0, 0.398], ["Ga", 0.1667, 0.3333, 0.398], ["Ga", 0.3333, 0.6667, 0.398], ["Ga", 0.3333, 0.1667, 0.398], ["Ga", 0.5, 0.5, 0.398], ["Ga", 0.6667, 0.8333, 0.398], ["Ga", 0.5, 0.0, 0.398], ["Ga", 0.6667, 0.3333, 0.398], ["Ga", 0.8333, 0.6667, 0.398], ["Ga", 0.8333, 0.1667, 0.398], ["N", 0.1667, 0.6667, 0.3835], ["N", 0.3333, 1.0, 0.3835], ["N", 0.1667, 0.1667, 0.3835], ["N", 0.3333, 0.5, 0.3835], ["N", 0.5, 0.8333, 0.3835], ["N", 0.5, 0.3333, 0.3835], ["N", 0.6667, 0.6667, 0.3835], ["N", 0.8333, 1.0, 0.3835], ["N", 0.6667, 0.1667, 0.3835], ["N", 0.8333, 0.5, 0.3835], ["N", 0.0, 0.8333, 0.3835], ["N", 1.0, 0.3333, 0.3835], ["H", 0.3333, 1.0, 0.3606], ["H", 0.1667, 0.1667, 0.3606], ["H", 0.3333, 0.5, 0.3606], ["H", 0.5, 0.8333, 0.3606], ["H", 0.6667, 0.6667, 0.3606], ["H", 0.6667, 0.1667, 0.3606], ["H", 0.8333, 0.5, 0.3606], ["H", 0.0, 0.8333, 0.3606], ["H", 1.0, 0.3333, 0.3606], ["Ga", 0.011, 0.5029, 0.9988], ["Ga", 0.1749, 0.8402, 0.9981], ["Ga", 0.0022, 0.9996, 0.0036], ["Ga", 0.1699, 0.3323, 0.0008], ["Ga", 0.3374, 0.6672, 0.9999], ["Ga", 0.3402, 0.1693, 0.0006], ["Ga", 0.5022, 0.5034, 0.0026], ["Ga", 0.6694, 0.8408, 0.0025], ["Ga", 0.5051, 0.0045, 0.0004], ["Ga", 0.672, 0.3381, 0.9974], ["Ga", 0.8386, 0.6735, 0.9996], ["Ga", 0.8365, 0.169, 0.0], ["N", 0.1715, 0.6712, 0.0136], ["N", 0.3396, 0.004, 0.015], ["N", 0.1724, 0.1671, 0.0149], ["N", 0.3345, 0.4991, 0.0155], ["N", 0.5005, 0.8359, 0.015], ["N", 0.5077, 0.338, 0.0144], ["N", 0.6718, 0.6722, 0.0147], ["N", 0.8367, 0.0047, 0.0158], ["N", 0.6721, 0.1731, 0.0139], ["N", 0.8407, 0.5052, 0.012], ["N", 0.0047, 0.8335, 0.0151], ["N", 0.0033, 0.3341, 0.0147], ["Ga", 0.1671, 0.6675, 0.0577], ["Ga", 0.3338, 0.0, 0.0584], ["Ga", 0.1682, 0.1674, 0.0588], ["Ga", 0.333, 0.4999, 0.0589], ["Ga", 0.4991, 0.8335, 0.0587], ["Ga", 0.5015, 0.3335, 0.0583], ["Ga", 0.668, 0.6676, 0.0587], ["Ga", 0.8336, 0.0012, 0.0593], ["Ga", 0.6673, 0.1679, 0.058], ["Ga", 0.8344, 0.5005, 0.0573], ["Ga", 0.0009, 0.8325, 0.0586], ["Ga", 0.0002, 0.3335, 0.0583], ["N", 0.0, 0.5, 0.0729], ["N", 0.1667, 0.8333, 0.0729], ["N", 0.0, 0.0, 0.0729], ["N", 0.1667, 0.3333, 0.0729], ["N", 0.3333, 0.6667, 0.0729], ["N", 0.3333, 0.1667, 0.0729], ["N", 0.5, 0.5, 0.0729], ["N", 0.6667, 0.8333, 0.0729], ["N", 0.5, 0.0, 0.0729], ["N", 0.6667, 0.3333, 0.0729], ["N", 0.8333, 0.6667, 0.0729], ["N", 0.8333, 0.1667, 0.0729], ["Ga", 0.0, 0.5, 0.117], ["Ga", 0.1667, 0.8333, 0.117], ["Ga", 0.0, 0.0, 0.117], ["Ga", 0.1667, 0.3333, 0.117], ["Ga", 0.3333, 0.6667, 0.117], ["Ga", 0.3333, 0.1667, 0.117], ["Ga", 0.5, 0.5, 0.117], ["Ga", 0.6667, 0.8333, 0.117], ["Ga", 0.5, 0.0, 0.117], ["Ga", 0.6667, 0.3333, 0.117], ["Ga", 0.8333, 0.6667, 0.117], ["Ga", 0.8333, 0.1667, 0.117], ["N", 0.1667, 0.6667, 0.1314], ["N", 0.3333, 1.0, 0.1314], ["N", 0.1667, 0.1667, 0.1314], ["N", 0.3333, 0.5, 0.1314], ["N", 0.5, 0.8333, 0.1314], ["N", 0.5, 0.3333, 0.1314], ["N", 0.6667, 0.6667, 0.1314], ["N", 0.8333, 1.0, 0.1314], ["N", 0.6667, 0.1667, 0.1314], ["N", 0.8333, 0.5, 0.1314], ["N", 0.0, 0.8333, 0.1314], ["N", 1.0, 0.3333, 0.1314], ["Ga", 0.1667, 0.6667, 0.1755], ["Ga", 0.3333, 1.0, 0.1755], ["Ga", 0.1667, 0.1667, 0.1755], ["Ga", 0.3333, 0.5, 0.1755], ["Ga", 0.5, 0.8333, 0.1755], ["Ga", 0.5, 0.3333, 0.1755], ["Ga", 0.6667, 0.6667, 0.1755], ["Ga", 0.8333, 1.0, 0.1755], ["Ga", 0.6667, 0.1667, 0.1755], ["Ga", 0.8333, 0.5, 0.1755], ["Ga", 0.0, 0.8333, 0.1755], ["Ga", 1.0, 0.3333, 0.1755], ["N", 0.0, 0.5, 0.1899], ["N", 0.1667, 0.8333, 0.1899], ["N", 0.0, 0.0, 0.1899], ["N", 0.1667, 0.3333, 0.1899], ["N", 0.3333, 0.6667, 0.1899], ["N", 0.3333, 0.1667, 0.1899], ["N", 0.5, 0.5, 0.1899], ["N", 0.6667, 0.8333, 0.1899], ["N", 0.5, 0.0, 0.1899], ["N", 0.6667, 0.3333, 0.1899], ["N", 0.8333, 0.6667, 0.1899], ["N", 0.8333, 0.1667, 0.1899], ["Ga", 0.0, 0.5, 0.234], ["Ga", 0.1667, 0.8333, 0.234], ["Ga", 0.0, 0.0, 0.234], ["Ga", 0.1667, 0.3333, 0.234], ["Ga", 0.3333, 0.6667, 0.234], ["Ga", 0.3333, 0.1667, 0.234], ["Ga", 0.5, 0.5, 0.234], ["Ga", 0.6667, 0.8333, 0.234], ["Ga", 0.5, 0.0, 0.234], ["Ga", 0.6667, 0.3333, 0.234], ["Ga", 0.8333, 0.6667, 0.234], ["Ga", 0.8333, 0.1667, 0.234], ["N", 0.1667, 0.6667, 0.2484], ["N", 0.3333, 1.0, 0.2484], ["N", 0.1667, 0.1667, 0.2484], ["N", 0.3333, 0.5, 0.2484], ["N", 0.5, 0.8333, 0.2484], ["N", 0.5, 0.3333, 0.2484], ["N", 0.6667, 0.6667, 0.2484], ["N", 0.8333, 1.0, 0.2484], ["N", 0.6667, 0.1667, 0.2484], ["N", 0.8333, 0.5, 0.2484], ["N", 0.0, 0.8333, 0.2484], ["N", 1.0, 0.3333, 0.2484], ["H", 0.3333, 1.0, 0.2714], ["H", 0.1667, 0.1667, 0.2714], ["H", 0.3333, 0.5, 0.2714], ["H", 0.5, 0.8333, 0.2714], ["H", 0.6667, 0.6667, 0.2714], ["H", 0.6667, 0.1667, 0.2714], ["H", 0.8333, 0.5, 0.2714], ["H", 0.0, 0.8333, 0.2714], ["H", 1.0, 0.3333, 0.2714], ["Hf", 0.4205, 0.1018, 0.7066], ["Hf", 0.258, 0.4766, 0.7007], ["O", 0.0286, 0.4764, 0.9575], ["O", 0.8509, 0.3519, 0.7875], ["Hf", 0.6562, 0.6843, 0.938], ["O", 0.8337, 0.4775, 0.7307], ["Hf", 0.3691, 0.2981, 0.76], ["Hf", 0.4855, 0.3476, 0.9303], ["Hf", 0.3416, 0.0724, 0.8133], ["O", 0.583, 0.8012, 0.8363], ["O", 0.986, 0.9895, 0.9623], ["O", 0.655, 0.0782, 0.7782], ["O", 0.9871, 0.975, 0.6732], ["O", 0.631, 0.1777, 0.7189], ["O", 0.71, 0.3743, 0.8685], ["N", 0.8424, 0.0327, 0.9045], ["Hf", 0.825, 0.3156, 0.697], ["O", 0.4101, 0.9486, 0.8418], ["O", 0.7396, 0.2002, 0.9035], ["O", 0.6218, 0.7891, 0.9049], ["O", 0.9121, 0.5479, 0.9094], ["O", 0.6596, 0.8332, 0.6733], ["O", 0.4736, 0.4905, 0.6737], ["O", 0.9323, 0.7744, 0.7275], ["O", 0.6633, 0.8847, 0.7294], ["O", 0.2005, 0.8846, 0.8962], ["Hf", 0.1479, 0.4699, 0.8283], ["O", 0.1264, 0.2943, 0.8524], ["Hf", 0.5458, 0.5948, 0.8226], ["O", 0.9197, 0.8027, 0.8918], ["O", 0.6421, 0.5318, 0.9095], ["O", 0.684, 0.4389, 0.7859], ["O", 0.3777, 0.1853, 0.9595], ["Hf", 0.9132, 0.1954, 0.8713], ["Hf", 0.7725, 0.3914, 0.8247], ["O", 0.5757, 0.1875, 0.827], ["Hf", 0.0592, 0.1506, 0.8107], ["O", 0.898, 0.5961, 0.837], ["Hf", 0.6197, 0.4821, 0.6962], ["O", 0.9373, 0.363, 0.8437], ["O", 0.839, 0.712, 0.9568], ["Hf", 0.7996, 0.5827, 0.8787], ["N", 0.6607, 0.6354, 0.7268], ["Hf", 0.0072, 0.6777, 0.7], ["O", 0.1132, 0.0619, 0.9126], ["O", 0.7034, 0.7098, 0.7872], ["O", 0.0196, 0.3215, 0.9096], ["Hf", 0.3059, 0.7747, 0.7586], ["O", 0.6609, 0.8484, 0.961], ["O", 0.7162, 0.6845, 0.8531], ["Hf", 0.3667, 0.0172, 0.9317], ["Hf", 0.1548, 0.1375, 0.6991], ["Hf", 0.0057, 0.4733, 0.7575], ["N", 0.4827, 0.9554, 0.9013], ["Hf", 0.8093, 0.0639, 0.751], ["O", 0.0937, 0.3324, 0.794], ["Hf", 0.8562, 0.3751, 0.9307], ["O", 0.1431, 0.8118, 0.6734], ["O", 0.4008, 0.9142, 0.7261], ["N", 0.1868, 0.8722, 0.9565], ["N", 0.3172, 0.1468, 0.6745], ["O", 0.1807, 0.6648, 0.8437], ["Hf", 0.5752, 0.152, 0.8746], ["O", 0.6744, 0.3489, 0.6732], ["Hf", 0.2124, 0.4907, 0.932], ["Hf", 0.5725, 0.9613, 0.8164], ["O", 0.2702, 0.1502, 0.8509], ["Hf", 0.0869, 0.7251, 0.8137], ["O", 0.2292, 0.1589, 0.7923], ["O", 0.4581, 0.175, 0.7761], ["O", 0.9656, 0.502, 0.6735], ["O", 0.5185, 0.5162, 0.961], ["O", 0.1648, 0.5948, 0.7884], ["Hf", 0.0895, 0.9801, 0.8698], ["O", 0.3329, 0.6323, 0.96], ["N", 0.4522, 0.1959, 0.9012], ["O", 0.4762, 0.7974, 0.7831], ["O", 0.6886, 0.3562, 0.9549], ["O", 0.8639, 0.2579, 0.7395], ["N", 0.4412, 0.4908, 0.7799], ["O", 0.2576, 0.0896, 0.7304], ["O", 0.8315, 0.1794, 0.672], ["Hf", 0.6554, 0.985, 0.9279], ["O", 0.3428, 0.6633, 0.6729], ["Hf", 0.7905, 0.6222, 0.7613], ["O", 0.5198, 0.3249, 0.7275], ["Hf", 0.9995, 0.1439, 0.9351], ["O", 0.2633, 0.3278, 0.7261], ["O", 0.5112, 0.4224, 0.8438], ["Hf", 0.5409, 0.6738, 0.7575], ["O", 0.1259, 0.9061, 0.8308], ["O", 0.1598, 0.3109, 0.9594], ["O", 0.2605, 0.6243, 0.8987], ["O", 0.4841, 0.9851, 0.6728], ["O", 0.9665, 0.6419, 0.7782], ["Hf", 0.025, 0.8612, 0.9348], ["Hf", 0.6628, 0.2592, 0.7613], ["O", 0.1631, 0.311, 0.6722], ["Hf", 0.7472, 0.8727, 0.8669], ["O", 0.518, 0.0164, 0.9588], ["Hf", 0.3339, 0.3507, 0.8652], ["O", 0.8909, 0.0391, 0.7873], ["O", 0.8346, 0.1584, 0.9577], ["O", 0.2691, 0.8872, 0.7888], ["O", 0.3405, 0.3979, 0.9094], ["O", 0.9425, 0.0364, 0.7243], ["O", 0.7155, 0.0614, 0.8509], ["N", 0.9516, 0.0314, 0.8505], ["O", 0.3847, 0.6608, 0.7289], ["Hf", 0.3064, 0.7988, 0.8787], ["O", 0.1276, 0.6735, 0.7335], ["Hf", 0.8195, 0.8456, 0.7035], ["Hf", 0.4947, 0.8349, 0.6963], ["O", 0.347, 0.5221, 0.8413], ["O", 0.0847, 0.4368, 0.7189], ["O", 0.8127, 0.6585, 0.6752]]}, "definitions": "The barrier for holes is the channel's valence edge less the insulator's, and that for electrons is the insulator's conduction edge less the channel's. By our own rule, the glass's valence edge passes over one filled level for every 20 anions, which in oxides usually puts it 0.2 to 0.7 eV under the highest, and with nitrogen can put it further. Its conduction edge passes over up to as many empty levels that are spread over fewer than ten atoms.", "run_times": ["r²SCAN and HSE06 on the channel's crystal (4 atoms): 11 s on 16 vCPUs (Intel Xeon).", "melt, quench and vibrations of the glass with PET-MAD, 6 runs (99 atoms): 1,754 to 2,446 s each on 4 vCPUs (AMD EPYC).", "r²SCAN relaxation of the glass in the DFT code, 6 runs (99 atoms): 129 to 827 s each on 16 vCPUs (AMD EPYC, Intel Xeon).", "levels of the glass in the DFT code, once with HSE06 and twice with dielectric-dependent PBE0, 6 runs (99 atoms): 423 to 873 s each on 16 vCPUs (AMD EPYC, Intel Xeon).", "melt and quench of the insulator on the channel with PET-MAD, 10 runs (284 atoms): 1,059 to 1,994 s each on 16 vCPUs (AMD EPYC).", "r²SCAN relaxation of the stack in the DFT code, 10 runs (374 atoms): 414 to 840 s each on 16 vCPUs (AMD EPYC, Intel Xeon)."]}